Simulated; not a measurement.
{"series": "on hydroxylated wurtzite ZnO(0001), with 5.6 bridging OH per nm²: first ZnL₂ binds at O–H and loses L as HL; and in this step the grafted group loses L as HL to another O–H", "what_changes": "the ligand L", "about": "These values are gathered from the members' own records, and the series may have further members that aren't given here. A pair of members is compared in the methods that have both. The methods disagree on it if two put it in opposite orders, each by more than any stated margin, and it's otherwise too close to tell if one is within that margin. Signs are counted likewise. A percentage is null where the mean size is within the margin. Agreement between methods doesn't show that they're right.", "quantities": [{"quantity": "the barrier from the lowest earlier minimum on the surface to the saddle, in eV", "methods_and_checks": ["Plane-wave PAW DFT on slabs in VASP 6.6.1, with no zero-point terms. A learned potential proposed the structures, r²SCAN+rVV10 converged them, and any other method is a single point on those. This sort of step missed our check against measurements. Against 4 measured apparent activation energies, of silanes with silica's OH and of water with Al–CH₃, with zero-point terms added, r²SCAN+rVV10 was off by 0.27 eV on average (31% of their mean size), and too low in 2. On the same structures the error was 0.26 eV (30%) in HSE06-D3(BJ), 0.28 eV (33%) in rev-vdW-DF2, 0.48 eV (56%) in RPBE. Of 5 differences over 0.3 eV between those cases, r²SCAN+rVV10 had the right sign in 3, and was off by 0.45 eV (55%) on average. One reference was measured in supercritical CO₂, and one is our slope through two measured rates. No barrier of a metal precursor, or on a nitride, was checked. As a rough test of energies, one molecule's ligand exchanges in r²SCAN+rVV10 released this share of a whole cycle's measured heat, which includes the film's condensation: 72% for Al₂O₃. These checks, and any counts of repeated searches, are from calculations in our DFT code, another code. On our DFT code's structures for 81 cases, VASP's barriers and energies differed from that code's by a mean 0.016 eV in r²SCAN+rVV10 (1.4% of their mean size), by 0.009 eV or less in HSE06-D3(BJ) and RPBE (under 1%), and by 0.031 eV in rev-vdW-DF2 (3%). In the 38 quickest of 64 cases that were repeated whole, r²SCAN+rVV10's values differed by a median 0.013 eV (1%). But three of those searches ended with another path or site, and had values up to fourfold, or 1.5 eV, apart. RPBE has no dispersion term, so can put a state that dispersion binds, as it does a large adsorbed molecule, far too high. The methods' agreement is therefore also counted without it."], "members": [{"member": "Cl", "note": "Its own record lists a doubt. Its saddle is very loose, or another motion's.", "r²SCAN+rVV10": 2.63, "HSE06-D3(BJ)": 2.73, "rev-vdW-DF2": 2.35, "RPBE": 2.25}, {"member": "Me", "note": "Its own record lists a doubt. Its step draws two distant sites together, and its energies may be far lower at a closer pair.", "r²SCAN+rVV10": 1.51, "HSE06-D3(BJ)": 1.65, "rev-vdW-DF2": 1.47, "RPBE": 1.66}], "agreement": {"margin": 0.03, "all methods but RPBE": {"on_each_member's_sign": {"agree": 2, "disagree": 0}, "on_each_pair's_order": {"agree": 1, "disagree": 0}}, "all methods": {"on_each_member's_sign": {"agree": 2, "disagree": 0}, "on_each_pair's_order": {"agree": 1, "disagree": 0}}, "HSE06-D3(BJ) against r²SCAN+rVV10": {"on_each_member's_sign": {"agree": 2, "disagree": 0}, "on_each_pair's_order": {"agree": 1, "disagree": 0}, "mean_difference": 0.12, "mean_absolute_difference_as_percent_of_the_mean_size": 5.8, "mean_absolute_difference_in_changes_between_members_as_percent_of_their_mean_size": 3.6}, "rev-vdW-DF2 against r²SCAN+rVV10": {"on_each_member's_sign": {"agree": 2, "disagree": 0}, "on_each_pair's_order": {"agree": 1, "disagree": 0}, "mean_difference": -0.16, "mean_absolute_difference_as_percent_of_the_mean_size": 7.7, "mean_absolute_difference_in_changes_between_members_as_percent_of_their_mean_size": 21.4}, "RPBE against r²SCAN+rVV10": {"on_each_member's_sign": {"agree": 2, "disagree": 0}, "on_each_pair's_order": {"agree": 1, "disagree": 0}, "mean_difference": -0.115, "mean_absolute_difference_as_percent_of_the_mean_size": 12.8, "mean_absolute_difference_in_changes_between_members_as_percent_of_their_mean_size": 47.3}}}, {"quantity": "the largest rise on the whole way from the reactants to the products, any desorption included, in eV", "methods_and_checks": ["Plane-wave PAW DFT on slabs in VASP 6.6.1, with no zero-point terms. A learned potential proposed the structures, r²SCAN+rVV10 converged them, and any other method is a single point on those. This sort of step missed our check against measurements. Against 4 measured apparent activation energies, of silanes with silica's OH and of water with Al–CH₃, with zero-point terms added, r²SCAN+rVV10 was off by 0.27 eV on average (31% of their mean size), and too low in 2. On the same structures the error was 0.26 eV (30%) in HSE06-D3(BJ), 0.28 eV (33%) in rev-vdW-DF2, 0.48 eV (56%) in RPBE. Of 5 differences over 0.3 eV between those cases, r²SCAN+rVV10 had the right sign in 3, and was off by 0.45 eV (55%) on average. One reference was measured in supercritical CO₂, and one is our slope through two measured rates. No barrier of a metal precursor, or on a nitride, was checked. As a rough test of energies, one molecule's ligand exchanges in r²SCAN+rVV10 released this share of a whole cycle's measured heat, which includes the film's condensation: 72% for Al₂O₃. These checks, and any counts of repeated searches, are from calculations in our DFT code, another code. On our DFT code's structures for 81 cases, VASP's barriers and energies differed from that code's by a mean 0.016 eV in r²SCAN+rVV10 (1.4% of their mean size), by 0.009 eV or less in HSE06-D3(BJ) and RPBE (under 1%), and by 0.031 eV in rev-vdW-DF2 (3%). In the 38 quickest of 64 cases that were repeated whole, r²SCAN+rVV10's values differed by a median 0.013 eV (1%). But three of those searches ended with another path or site, and had values up to fourfold, or 1.5 eV, apart. RPBE has no dispersion term, so can put a state that dispersion binds, as it does a large adsorbed molecule, far too high. The methods' agreement is therefore also counted without it."], "members": [{"member": "Cl", "note": "Its own record lists a doubt.", "r²SCAN+rVV10": 2.99, "HSE06-D3(BJ)": 3.07, "rev-vdW-DF2": 2.61, "RPBE": 2.25}, {"member": "Me", "note": "Its own record lists a doubt. Its step draws two distant sites together, and its energies may be far lower at a closer pair.", "r²SCAN+rVV10": 1.51, "HSE06-D3(BJ)": 1.65, "rev-vdW-DF2": 1.47, "RPBE": 1.66}], "agreement": {"margin": 0.03, "all methods but RPBE": {"on_each_member's_sign": {"agree": 2, "disagree": 0}, "on_each_pair's_order": {"agree": 1, "disagree": 0}}, "all methods": {"on_each_member's_sign": {"agree": 2, "disagree": 0}, "on_each_pair's_order": {"agree": 1, "disagree": 0}}, "HSE06-D3(BJ) against r²SCAN+rVV10": {"on_each_member's_sign": {"agree": 2, "disagree": 0}, "on_each_pair's_order": {"agree": 1, "disagree": 0}, "mean_difference": 0.11, "mean_absolute_difference_as_percent_of_the_mean_size": 4.9, "mean_absolute_difference_in_changes_between_members_as_percent_of_their_mean_size": 4.1}, "rev-vdW-DF2 against r²SCAN+rVV10": {"on_each_member's_sign": {"agree": 2, "disagree": 0}, "on_each_pair's_order": {"agree": 1, "disagree": 0}, "mean_difference": -0.21, "mean_absolute_difference_as_percent_of_the_mean_size": 9.3, "mean_absolute_difference_in_changes_between_members_as_percent_of_their_mean_size": 23.0}, "RPBE against r²SCAN+rVV10": {"on_each_member's_sign": {"agree": 2, "disagree": 0}, "on_each_pair's_order": {"agree": 1, "disagree": 0}, "mean_difference": -0.295, "mean_absolute_difference_as_percent_of_the_mean_size": 19.8, "mean_absolute_difference_in_changes_between_members_as_percent_of_their_mean_size": 60.1}}}, {"quantity": "the reaction energy, in eV", "methods_and_checks": ["Plane-wave PAW DFT on slabs in VASP 6.6.1, with no zero-point terms. A learned potential proposed the structures, r²SCAN+rVV10 converged them, and any other method is a single point on those. This sort of step missed our check against measurements. Against 4 measured apparent activation energies, of silanes with silica's OH and of water with Al–CH₃, with zero-point terms added, r²SCAN+rVV10 was off by 0.27 eV on average (31% of their mean size), and too low in 2. On the same structures the error was 0.26 eV (30%) in HSE06-D3(BJ), 0.28 eV (33%) in rev-vdW-DF2, 0.48 eV (56%) in RPBE. Of 5 differences over 0.3 eV between those cases, r²SCAN+rVV10 had the right sign in 3, and was off by 0.45 eV (55%) on average. One reference was measured in supercritical CO₂, and one is our slope through two measured rates. No barrier of a metal precursor, or on a nitride, was checked. As a rough test of energies, one molecule's ligand exchanges in r²SCAN+rVV10 released this share of a whole cycle's measured heat, which includes the film's condensation: 72% for Al₂O₃. These checks, and any counts of repeated searches, are from calculations in our DFT code, another code. On our DFT code's structures for 81 cases, VASP's barriers and energies differed from that code's by a mean 0.016 eV in r²SCAN+rVV10 (1.4% of their mean size), by 0.009 eV or less in HSE06-D3(BJ) and RPBE (under 1%), and by 0.031 eV in rev-vdW-DF2 (3%). In the 38 quickest of 64 cases that were repeated whole, r²SCAN+rVV10's values differed by a median 0.013 eV (1%). But three of those searches ended with another path or site, and had values up to fourfold, or 1.5 eV, apart. RPBE has no dispersion term, so can put a state that dispersion binds, as it does a large adsorbed molecule, far too high. The methods' agreement is therefore also counted without it."], "members": [{"member": "Cl", "note": "Its own record lists a doubt.", "r²SCAN+rVV10": 2.81, "HSE06-D3(BJ)": 2.91, "rev-vdW-DF2": 2.55, "RPBE": 2.12}, {"member": "Me", "note": "Its own record lists a doubt. Its step draws two distant sites together, and its energies may be far lower at a closer pair.", "r²SCAN+rVV10": 1.02, "HSE06-D3(BJ)": 1.14, "rev-vdW-DF2": 0.91, "RPBE": 0.77}], "agreement": {"margin": 0.03, "all methods but RPBE": {"on_each_member's_sign": {"agree": 2, "disagree": 0}, "on_each_pair's_order": {"agree": 1, "disagree": 0}}, "all methods": {"on_each_member's_sign": {"agree": 2, "disagree": 0}, "on_each_pair's_order": {"agree": 1, "disagree": 0}}, "HSE06-D3(BJ) against r²SCAN+rVV10": {"on_each_member's_sign": {"agree": 2, "disagree": 0}, "on_each_pair's_order": {"agree": 1, "disagree": 0}, "mean_difference": 0.11, "mean_absolute_difference_as_percent_of_the_mean_size": 5.7, "mean_absolute_difference_in_changes_between_members_as_percent_of_their_mean_size": 1.1}, "rev-vdW-DF2 against r²SCAN+rVV10": {"on_each_member's_sign": {"agree": 2, "disagree": 0}, "on_each_pair's_order": {"agree": 1, "disagree": 0}, "mean_difference": -0.185, "mean_absolute_difference_as_percent_of_the_mean_size": 9.7, "mean_absolute_difference_in_changes_between_members_as_percent_of_their_mean_size": 8.4}, "RPBE against r²SCAN+rVV10": {"on_each_member's_sign": {"agree": 2, "disagree": 0}, "on_each_pair's_order": {"agree": 1, "disagree": 0}, "mean_difference": -0.47, "mean_absolute_difference_as_percent_of_the_mean_size": 24.5, "mean_absolute_difference_in_changes_between_members_as_percent_of_their_mean_size": 24.6}}}]}